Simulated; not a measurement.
{"formula": "Mn2IrGe", "space_group": "P4/mmm", "property": "plasma frequency and Fermi velocity", "method": {"name": "r²SCAN", "program": "The DFT code and BoltzTraP2 26.3.1", "known_error": "In our tests on 28 metals, its plasma frequencies missed the measured ones by 13% in the median and were mostly too high, most of all in the magnets Fe and FeSn, at 1.7 and 2.6 times the measured."}, "notes": ["BoltzTraP2 interpolated the bands from 252 irreducible k-points. The sums over the Fermi surface are at 300 K, without spin–orbit coupling. The plasma frequency is Drude's, unscreened. All electrons are taken to have one mean free path λ, which isn't calculated. Correlations that make electrons heavier are left out.", "These are the figures of the magnetic order that is given, and can change much with that order.", "The remaining notes are on the crystal's structure and ground state.", "r²SCAN can give a metal moments that are too large, or that the real one lacks, and can choose the wrong order.", "r²SCAN's large moments on Mn made several metals' volumes over 5% too large in our tests."], "caution": "The crystal's structure or ground state is in some doubt; see the notes after the results.", "structure": {"cell": {"a": 3.827, "c": 3.843}, "sites": [["Mn", "2e", 0, 0.5, 0.5], ["Ir", "1a", 0, 0, 0], ["Ge", "1c", 0.5, 0.5, 0]], "relaxed_in": "r²SCAN", "starting_structure": "a calculated one from the Alexandria database"}, "values": {"plasma_frequency_eV": 3.04, "rms_fermi_velocity_1e5_m_per_s": 3.76, "resistivity_times_mean_free_path_1e-16_ohm_m2": 21.9, "lowest_plasma_frequency_eV": 3.02, "highest_plasma_frequency_eV": 3.06, "resistivity_times_mean_free_path_along_best_axis_1e-16_ohm_m2": 18.4, "resistivity_times_mean_free_path_along_worst_axis_1e-16_ohm_m2": 24.1}, "ground_state": {"method": "r²SCAN", "program": "dft", "energy_above_hull_meV_per_atom": 17, "magnetic_order": "antiferromagnetic"}, "notes_on_the_results": {"notes": ["The plasma frequency is 3.02 eV in the ab plane and 3.06 along c, with a root mean square of 3.04. On their own k-mesh, these sums have 0.35 states per eV and atom at the Fermi level.", "The resistivity times λ is 24.1 × 10⁻¹⁶ Ω m² in the ab plane and 18.4 along c, with a harmonic mean of 21.9.", "The remaining notes are on the crystal's structure and ground state.", "In its magnetic order, a distortion shifts atoms by up to 0.02 Å, which is averaged out in the structure that is given."]}, "run_times": {"this_property": ["r²SCAN single point with band energies, 5 runs (16 atoms, 400 k-points, spin-polarised): from 24 s (bands at 48 k-points) to 78 s (bands at 320 k-points) on 16 vCPUs (AMD EPYC), summing to 4.3 min.", "BoltzTraP2, band interpolation and Boltzmann transport, 3 runs (16 atoms, 18 bands): from 4 s (48 irreducible k-points) to 6 s (252 irreducible k-points) on 4 vCPUs (AMD EPYC), summing to 14 s.", "Together these used 69 vCPU-minutes."]}}